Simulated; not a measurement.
{"formula": "PbAc2Br8", "space_group": "C2/m", "property": "one free layer's structure and bands, and the energy to peel it off the crystal", "method": {"name": "r²SCAN+rVV10, with HSE06 for the gap that is marked so", "program": "dft", "known_error": "In our tests its exfoliation energies lay within the wide scatter of measurements for three crystals and 35% under the one measurement for a fourth, the gaps of 11 monolayers were on average a fifth narrower than tunnelling spectra give on a substrate (which itself narrows them), and the ionisation energies of three dichalcogenides were within 0.15 eV of the usual values on a substrate, so that with the narrow gaps their affinities came out 0.4 to 0.6 eV too large, while wide-gap BN's ionisation energy was 1.5 eV too small. Those tests were all without HSE06."}, "notes": ["Here k is in the reciprocal vectors of the layer's cell.", "The layer's other figures leave out spin–orbit coupling.", "The shortest contact between the crystal's layers is Br–Br.", "The layer was relaxed with about 14 Å of vacuum between its images, keeping its symmetry, and wasn't tested for distortions or unstable vibrations. Its cell is converged to about 0.3% by its stress, with any steps made between relaxations in fixed cells.", "The space group and the ground state are the bulk crystal's, as are the sizes of the errors in the later notes, though their warnings about the method hold for the layer too.", "The remaining notes are on the crystal's structure and ground state.", "Without spin–orbit coupling, the gap in r²SCAN+rVV10 of a halide of Tl or Pb is typically about 10% too narrow.", "With spin–orbit coupling a gap in r²SCAN+rVV10 is usually too narrow, so it needn't be nearer the real one than the gap without."], "caution": "Some of these results are doubtful; see the notes after them.", "values": {"exfoliation_energy_meV_per_Å2": 11.7, "exfoliation_energy_meV_per_atom": 64, "layer_band_gap_eV": 3.67, "layer_gap_is_direct": null, "layer_least_direct_gap_eV": 3.68, "layer_least_direct_gap_at": "k = (0, 0.5)", "layer_band_gap_hse06_eV": 4.18, "layer_band_gap_with_spin_orbit_eV": 3.06, "layer_ionisation_energy_eV": 7.05, "layer_electron_affinity_eV": 3.38, "layer_magnetic_order": "none", "layer_thickness_between_outermost_nuclei_Å": 4.37, "layer_strain_when_freed_percent": {"least": -1.4, "greatest": -0.1}, "layer_spacing_in_the_crystal_Å": 6.25, "shortest_contact_between_layers_Å": 3.78}, "structure": {"free_layer": {"layer_group_in_its_standard_setting": "c2/m11", "cell": {"a": 4.415, "b": 13.583, "gamma": 99.35}, "columns": ["element", "x", "y", "height_Å"], "atoms": [["Pb", 0.0, 0.0, 0.0], ["Ac", 0.6614, 0.3228, -0.112], ["Ac", 0.3386, 0.6772, 0.112], ["Br", 0.1626, 0.3251, -2.186], ["Br", 0.9022, 0.8044, -1.511], ["Br", 0.5525, 0.1051, -1.509], ["Br", 0.7724, 0.5448, -1.371], ["Br", 0.2276, 0.4552, 1.371], ["Br", 0.4475, 0.8949, 1.509], ["Br", 0.0978, 0.1956, 1.511], ["Br", 0.8374, 0.6749, 2.186]], "relaxed_in": "r²SCAN+rVV10"}, "bulk_crystal": {"cell": {"a": 21.584, "b": 4.477, "c": 7.769, "beta": 88.88}, "sites": [["Pb", "2a", 0, 0, 0], ["Ac", "4i", 0.3385, 0, 0.6748], ["Br", "4i", 0.1053, 0, 0.5429], ["Br", "4i", 0.1414, 0, 0.0334], ["Br", "4i", 0.2674, 0, 0.3114], ["Br", "4i", 0.4832, 0, 0.7454]], "relaxed_in": "r²SCAN+rVV10", "starting_structure": "a calculated one from the Alexandria database"}}, "ground_state": {"method": "r²SCAN+rVV10", "program": "dft", "energy_above_hull_meV_per_atom": 57, "magnetic_order": "none"}, "notes_on_the_results": {"notes": ["The layer's gap comes out indirect, with its valence top at k = (0, 0.5) and its conduction bottom at Γ, but by under 0.1 eV, too little for the method to settle.", "In HSE06, by the DFT code, at the same positions and without spin–orbit coupling, the layer's gap is 4.18 eV, direct or nearly so. The crystal's gap in HSE06 is 3.96 eV.", "In the DFT code's r²SCAN+rVV10, the layer's gap is 3.06 eV with spin–orbit coupling and 3.67 eV without."]}, "run_times": {"this_property": ["r²SCAN+rVV10 single point, 6 runs (11 atoms): from 41 s (10 k-points, cell with vacuum) to 99 s (50 k-points) on 4 vCPUs, summing to 5.9 min.", "r²SCAN+rVV10 single point, 8 runs (11 atoms, 50 k-points): 15 to 28 s each on 16 vCPUs (Intel Xeon), summing to 2.8 min.", "r²SCAN+rVV10 relaxation in a fixed cell, 4 runs (11 atoms, 10 k-points, cell with vacuum, 4 steps): 58 to 73 s each on 16 vCPUs (Intel Xeon), summing to 4.5 min.", "r²SCAN+rVV10 single point with band energies, 4 runs (11 atoms, 10 k-points, cell with vacuum): from 33 s (bands at 21 k-points) to 51 s (bands at 36 k-points) on 16 vCPUs (Intel Xeon), summing to 2.8 min.", "HSE06 single point with band energies (11 atoms, 5 k-points, bands at 5 k-points, cell with vacuum): 29 s on 32 vCPUs (Intel Xeon).", "HSE06 single point with band energies (11 atoms, 25 k-points, bands at 2 k-points): 28 s on 16 vCPUs (Intel Xeon).", "r²SCAN+rVV10+SOC single point with band energies, 2 runs (11 atoms, 10 k-points, cell with vacuum): 1.8 min (bands at 10 k-points) and 43 min (with a search for the band edges over many further k-points) on 16 vCPUs (Intel Xeon).", "Together these used 15 vCPU-hours."]}}